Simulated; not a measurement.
{"property": "capture of carriers at a defect's level", "host": "silicon", "formula": "Si", "space_group": "Fd-3m", "defect": "Bi on a site of Si next to Sb on a site of Si", "symbol": "Bi_Si–Sb_Si", "level": "(+1/0)", "series": ["Capture at the levels of Bi_Si–Sb_Si in silicon", "Capture at the (+1/0) level of Bi_Si in silicon, alone and with a neighbouring defect", "Capture at the (+1/0) level of Sb_Si in silicon, alone and with a neighbouring defect"], "method": "Every value is calculated by DFT, and not measured, in our plane-wave PAW DFT code. Each is under its method's name: the screened hybrid HSE06; DD-r²SCAN, which is r²SCAN with a share of 1/ε∞ = 0.089 of unscreened exact exchange; the middle-range hybrid HISS; or plain r²SCAN, whose gap is too narrow. The cell has 216 sites, on r²SCAN's lattice, with a shifted 2×2×2 k-mesh and smooth cutoffs centred on 300 eV (HSE06 and HISS) and 330 eV (DD-r²SCAN and r²SCAN). Each charge's start came from a search of many sites, shapes and spins in r²SCAN and HSE06, on an earlier build. HSE06 relaxed those starts. To find two states that a downhill path joins, one charge's structure is then given the other charge and relaxed. Each method relaxed both states at those spins, and followed each along the line through the minima, with closed shells kept unpolarised. Lower electronic states were searched for at both minima's structures, and not at the other points. The points take a looser SCF tolerance than the default, which moved a test's energy by under 0.2 meV. Where the carrier leaves its orbital on the defect, the difference of the two curves is extended as a straight line. Levels have Kumagai and Oba's correction (Phys. Rev. B 89, 195205), and count from that method's own band edges. Cross-sections follow Alkauskas, Yan and Van de Walle (Phys. Rev. B 90, 075202), on each method's anharmonic curves. All take HSE06's electron–phonon coupling with the bands within 26 meV of the edge, uncorrected for the cell's charge, and a point charge's Sommerfeld factor at HSE06's harmonic mean mass. That analysis is by our own code. There is no spin–orbit coupling, dispersion term, vibrational entropy or narrowing of the gap by vibrations.", "lab_check": {"result": "This kind missed most of the marks that were set before it was compared with measurements. Only its levels passed. The figures are HSE06's, mostly for Si, Ge and GaN, and no gate oxide or silicon nitride was checked.", "levels": "Passed in HSE06 and DD-r²SCAN, and missed in the other two. 55 of 57 were found, and missed by 0.13 eV on average (10% of the gap), and by up to 0.67. DD-r²SCAN's missed by 0.13, HISS's by 0.18 and r²SCAN's by 0.28. Differences within a host missed by 0.14 eV, which is 90% of their mean size, though those over 0.2 eV had the right sign in 93% of pairs. The only three in oxides (Ga₂O₃ and ZnO) were all about 0.4 eV too shallow (34 to 71% of their depth). HSE06's gaps of GaN and AlN are 8% too narrow, and the other hybrids' 5 to 16% too wide. Oxides' gaps may be further off.", "relaxation_energies": "Missed. 20 were too large by 0.17 eV on average (53% of the measured mean), as an offset and not a factor, and the other hybrids' were larger still. In GaN about 0.07 eV of that comes from how the measured ones are defined. Changes within a host were good to 28%, and those over 0.1 eV had the right sign in 96% of pairs. Ten phonon energies were 37% too low, largely as they leave out the ions beyond the cell.", "light": "Missed. All 16 energies were too low, by 0.45 eV on average (17%; DD-r²SCAN's missed by 12% and HISS's by 11%) and by up to 1.3 in ZnO, though changes over 0.2 eV within a host all had the right sign. Ten widths in GaN were within 11% on average, but their order was unreliable.", "cross_sections": "Missed badly. 30 of 44 got a value. The 16 that release under three times their relaxation energy were off by a median factor of 10, and by up to 10⁵. The other 14 were off by a median factor of about 6,000, and by up to 10¹⁰ or more, nearly all too low, as were all 7 at attractive centres.", "barriers": "Missed. The cross-sections' own had a value for only 11, which missed by 0.02 eV on average, or as much as their size. Of the 16 classical barriers on the curves, 8 were under 0.1 eV, and the rest were 0.12 to 2.3 eV. So a high barrier or a small cross-section here doesn't show that the real capture is slow."}, "known_error": "A random sample, of 69 levels of 25 defects, was repeated in HSE06 in a cell about twice as large, at one k-point. In gaps over 2 eV the levels moved by 0.3% of the gap on average, the relaxation energies by 1.5% of their mean and the barriers by 5% of theirs. In narrower gaps those were 1.3%, 7% and 27%, the last mostly in a few cases. Cross-sections typically moved under twofold, but at worst by over 10⁵ (in Ge). By the later, fuller set of those repeats, about one in nine distances between the minima, and one in seven Huang–Rhys factors, moved by 10% or more. Searching 26 crossings in all coordinates changed their barriers by about 20% of their mean, and lowered 5 by over 0.1 eV. In a small cell, VASP's HSE06 repeated 172 sums of the two relaxation energies to 0.3% of their mean in the wider gaps, and to 0.5% in the narrower. In one more it ended in another electronic state, and was 55% higher. A barrier that rests on an extended curve is rough. Searching 61 defects again, with three times the random moves, found a lower state at 7 of their 183 stable charges (4%).", "definitions": "Q is the mass-weighted distance along the straight line from the higher charge's minimum (x = 0) to the lower's (x = 1). A charge's relaxation energy is its energy at the other's structure above its own minimum. Its phonon energy is from the cell's curvature along Q about that minimum, and its Huang–Rhys factor counts the phonons in its relaxation. A barrier on the curves is the least classical energy at which the two states meet, with the carrier at its band's edge. Tunnelling or a crossing off the line can make a real activation energy far lower, and a repulsive centre's field adds to it. Marcus's is (released − λ)²/4λ, for the mean relaxation energy λ, where the two are within twofold. A capture is inverted if it releases more than the final charge's relaxation energy. Light's energies are vertical ones, between the level and that band's edge. They're given where they lie in the gap and both charges keep the carrier on the defect, and don't show that it glows. A width is at half height, for a Gaussian. It takes one vibration along the line for all those in the cell, and so is narrower than they would give wherever soft and stiff ones both take part. A cross-section is for direct capture by many phonons alone, into one final structure, and is the coefficient over √(3kT/m), with the density-of-states mass. It leaves out capture through excited or hydrogen-like states, other vibrations, Auger capture and light, so a real one can be far larger. The carrier is taken to be in its band, though many oxides trap holes by themselves. A host's atom between the sites, with an empty site beside it, has sometimes just swung aside by about 1 Å, with its bonds whole. A small v is a vacancy.", "notes_with_values_in_HSE06_unless_they_name_another_method": ["Some of these results are doubtful; see the notes after them."], "band_gap_eV": {"HSE06": 1.14, "DD-r²SCAN": 1.15, "HISS": 1.42, "r²SCAN": 0.77}, "level_above_valence_band_eV": {"HSE06": 0.86, "DD-r²SCAN": 0.88, "HISS": 1.14, "r²SCAN": 0.67}, "distance_between_the_minima_u½Å": {"HSE06": 10.94, "DD-r²SCAN": 10.3, "HISS": 10.27, "r²SCAN": 10.01}, "longest_move_of_an_atom_Å": {"HSE06": 0.78, "DD-r²SCAN": 0.73, "HISS": 0.75, "r²SCAN": 0.69}, "states": [{"charge": 1, "net_spin_μB": 1, "structure_in_HSE06": "One Bi lies on a 4-fold site of Si, with 3 Si at 2.63 Å and 1 Sb at 2.85 Å. One Sb lies 0.30 Å from a 4-fold site of Si, with 3 Si at 2.53 Å and 1 Bi at 2.85 Å. Those two atoms are 2.85 Å apart.", "relaxation_energy_eV": {"HSE06": 0.43, "DD-r²SCAN": 0.41, "HISS": 0.48, "r²SCAN": 0.38}, "phonon_energy_meV": {"HSE06": 8, "DD-r²SCAN": 8, "HISS": 9, "r²SCAN": 8}, "Huang_Rhys_factor": {"HSE06": 52.0, "DD-r²SCAN": 50.0, "HISS": 53.0, "r²SCAN": 45.0}}, {"charge": 0, "net_spin_μB": 0, "structure_in_HSE06": "One Bi lies on a 4-fold site of Si, with 3 Si at 2.64 Å and 1 Sb at 3.20 Å. One Sb lies between the sites, with 6 Si at 2.52 to 3.12 Å and 1 Bi at 3.20 Å. A 4-fold site of Si is empty, 2.09 Å from the Bi and 1.10 Å from the Sb. Those two atoms are 3.20 Å apart.", "relaxation_is_a_rough_one_from_an_extended_curve_in": "HSE06, DD-r²SCAN, HISS and r²SCAN", "relaxation_energy_eV": {"HSE06": 0.28, "DD-r²SCAN": 0.2, "HISS": 0.28, "r²SCAN": 0.1}, "phonon_energy_meV": {"HSE06": 9, "DD-r²SCAN": 8, "HISS": 9, "r²SCAN": 7}, "Huang_Rhys_factor": {"HSE06": 31.0, "DD-r²SCAN": 24.0, "HISS": 31.0, "r²SCAN": 16.0}}], "electron_capture": {"reaction": "Bi_Si–Sb_Si(+1) + e⁻ → Bi_Si–Sb_Si(0)", "centre": "attractive", "energy_released_eV": {"HSE06": 0.28, "DD-r²SCAN": 0.26, "HISS": 0.28, "r²SCAN": 0.1}, "barrier_rests_on_an_extended_curve_in": "HSE06, DD-r²SCAN, HISS and r²SCAN", "barrier_on_the_curves_eV": {"HSE06": 0.0, "DD-r²SCAN": 0.02, "HISS": 0.0, "r²SCAN": 0.0}, "Marcus's_barrier_eV": {"HSE06": 0.0, "HISS": 0.01}, "absorbed_light_that_frees_the_carrier_eV": {"HSE06": 0.71, "DD-r²SCAN": 0.68, "HISS": 0.76, "r²SCAN": 0.48}, "doubts_on_the_cross_section": "A value over 1.3e-13 cm² passes what s-wave scattering allows at 300 K, so it only shows that the capture is very fast.", "direct_multiphonon_cross_section_at_300_K_cm²": {"HSE06": 3.9e-12, "DD-r²SCAN": 1.9e-12, "HISS": 3.1e-12, "r²SCAN": 4.1e-12}, "its_range_among_the_hybrids_in_decades": 0.3, "in_HSE06": {"coupling_eV_per_u½Å": 0.019, "coupling_taken_at": "Bi_Si–Sb_Si(0)", "Sommerfeld_factor_at_300_K": 7.4, "coefficient_at_300_K_cm³_per_s": 8e-05, "cross_section_cm²": {"150 K": 1.1e-11, "450 K": 2.1e-12}, "its_activation_energy_near_300_K_eV": -0.04}}, "hole_capture": {"reaction": "Bi_Si–Sb_Si(0) + h⁺ → Bi_Si–Sb_Si(+1)", "centre": "neutral", "energy_released_eV": {"HSE06": 0.86, "DD-r²SCAN": 0.88, "HISS": 1.14, "r²SCAN": 0.67}, "barrier_rests_on_an_extended_curve_in": "DD-r²SCAN and r²SCAN", "barrier_on_the_curves_eV": {"HSE06": 0.57, "DD-r²SCAN": "0.3 to 0.6, by where the extension begins", "HISS": "not found, as too few points count", "r²SCAN": 0.13}, "Marcus's_barrier_eV": {"HSE06": 0.18, "HISS": 0.37}, "emitted_light_eV": {"HSE06": 0.42, "DD-r²SCAN": 0.47, "HISS": 0.66, "r²SCAN": 0.3}, "its_width_at_0_K_eV": {"HSE06": 0.1, "DD-r²SCAN": 0.11, "HISS": 0.12, "r²SCAN": 0.1}, "direct_multiphonon_cross_section_at_300_K_cm²": {"HSE06": 1.1e-20, "r²SCAN": 1.3e-16}, "in_HSE06": {"coupling_eV_per_u½Å": 0.013, "coupling_taken_at": "Bi_Si–Sb_Si(0)", "Sommerfeld_factor_at_300_K": 1.0, "coefficient_at_300_K_cm³_per_s": 1.7e-13, "cross_section_cm²": {"150 K": 6.8e-24, "450 K": 4.4e-19}, "its_activation_energy_near_300_K_eV": 0.25}}, "agreement_between_methods": {"the_level_lies": {"in the gap's upper half": "HSE06, DD-r²SCAN, HISS and r²SCAN"}, "the_lower_barrier_on_the_curves_is": {"the electron's": "HSE06 and r²SCAN"}, "the_electron's_capture_is": {"inverted": "HSE06 and DD-r²SCAN", "not inverted": "HISS and r²SCAN"}, "the_hole's_capture_is": {"inverted": "HSE06, DD-r²SCAN, HISS and r²SCAN"}, "range_of_λ_among_the_hybrids_as_percent_of_its_mean": 22}, "atoms_in_HSE06": {"orbital_that_takes_the_carrier": "By Löwdin's projections at x = 0.43 and one k-point, which can make like atoms differ, it has 19% on Sb1 (mostly p), 12% on Bi1 (mostly s), 5% on Si5 (mostly p) and 5% on Si6 (mostly p), and 16% on the half of the atoms that is furthest from the defect.", "bonds_and_near_distances_that_change_most_Å_from_+1_to_0": ["Bi1–Sb1 2.847 → 3.198", "Si9–Si3 2.337 → 2.355", "Si8–Si1 2.337 → 2.355", "Si2–Si7 2.337 → 2.355", "Si3–Sb1 2.531 → 2.518", "Si1–Sb1 2.531 → 2.518"], "columns": "atom | place at x = 0, in Å from the defect's middle | move to x = 1, in Å | moments at x = 0 and 1, in μB", "nearest_atoms": ["Bi1 | -0.82 0.82 0.82 | 0.24 -0.24 -0.24 | 0.05 0.00", "Sb1 | 0.82 -0.82 -0.82 | 0.45 -0.45 -0.45 | 0.08 0.00", "Si1 | -0.85 -2.17 -2.17 | -0.07 0.01 0.01 | 0.01 0.00", "Si2 | 2.17 -2.17 0.85 | -0.01 0.01 0.07 | 0.01 0.00", "Si3 | 2.17 0.85 -2.17 | -0.01 0.07 0.01 | 0.01 0.00", "Si4 | -2.27 2.27 -0.84 | 0.06 -0.06 0.12 | 0.06 0.00", "Si5 | 0.84 2.27 2.27 | -0.12 -0.06 -0.06 | 0.06 0.00", "Si6 | -2.27 -0.84 2.27 | 0.07 0.12 -0.07 | 0.06 0.00", "Si7 | 3.43 -3.43 -0.66 | 0.00 0.00 0.06 | 0.01 0.00", "Si8 | 0.66 -3.43 -3.43 | -0.06 0.00 0.00 | 0.01 0.00", "Si9 | 3.43 -0.66 -3.43 | 0.00 0.06 0.00 | 0.01 0.00"]}, "curves_in_HSE06": {"columns": "x | Q in u½Å | the cell's energy in eV above its own minimum, of Bi_Si–Sb_Si(+1) | of Bi_Si–Sb_Si(0). Brackets mark a point that the curve leaves out, as one charge's electrons are changing their state there or before it, and a dash one that wasn't obtained.", "points": ["-1.14 | -12.50 | 2.611 | –", "-0.87 | -9.57 | 1.416 | (1.606)", "-0.62 | -6.74 | 0.634 | (0.846)", "-0.39 | -4.24 | 0.219 | (0.434)", "0.00 | 0.00 | 0.000 | (0.185)", "0.14 | 1.56 | 0.016 | (0.171)", "0.29 | 3.13 | 0.054 | (0.164)", "0.43 | 4.69 | 0.100 | 0.146", "0.57 | 6.25 | 0.155 | 0.110", "0.71 | 7.82 | 0.222 | 0.063", "0.86 | 9.38 | 0.311 | 0.020", "1.00 | 10.94 | 0.433 | 0.000", "1.39 | 15.18 | 1.004 | 0.239", "1.59 | 17.42 | 1.493 | 0.627", "1.85 | 20.20 | (2.319) | 1.408", "2.12 | 23.14 | (3.481) | 2.584"]}, "host_crystal": {"primitive_cell_Å": ["0.0000 2.7221 -2.7221", "-2.7221 -2.7221 0.0000", "0.0000 2.7221 2.7221"], "supercell_matrix": [[-3, -6, -3], [-3, 0, 3], [-3, 0, -3]], "nearest_image_Å": 16.3, "means_over_directions_in_HSE06": {"optical_permittivity": 11.22, "static_permittivity": 11.2}, "masses_of_one_band_and_valley_in_HSE06": {"electron": {"density_of_states": 0.32, "harmonic_mean": 0.26}, "hole": {"density_of_states": 0.57, "harmonic_mean": 0.22}}}, "notes_on_the_results": {"notes_with_values_in_HSE06_unless_they_name_another_method": ["In Bi_Si–Sb_Si(0), Sb has left its site.", "In the search for starts this pair at +1 lay above its separated parts at every Fermi level, so there it isn't bound, and would last only while they can't move.", "In HSE06, DD-r²SCAN, HISS and r²SCAN an atom moves by over 0.6 Å, so one straight vibration describes the change only roughly.", "In DD-r²SCAN the range of the hole's barrier includes an extension from a point at which two orbitals seem to mix, which tends to be too high."]}, "run_times": ["HSE06 relaxation and search for lower electronic states in our DFT code, 3 runs (216 atoms): 30 to 37 s each on one H100.", "HSE06 in our DFT code: both charges' relaxations, the points of both curves, and the searches for lower electronic states (216 atoms): 351 s on one H100.", "HSE06 relaxation of the perfect supercell, and band edges in the primitive cell, in our DFT code (216 atoms): 23 s on one H200.", "HSE06 electron–phonon couplings with the band edges in our DFT code (216 atoms): 242 s on one H100.", "DD-r²SCAN in our DFT code: both charges' relaxations, the points of both curves, and the searches for lower electronic states (216 atoms): 457 s on one H100.", "DD-r²SCAN relaxation of the perfect supercell, and band edges in the primitive cell, in our DFT code (216 atoms): 18 s on one H200.", "HISS in our DFT code: both charges' relaxations, the points of both curves, and the searches for lower electronic states (216 atoms): 360 s on one H100.", "HISS relaxation of the perfect supercell, and band edges in the primitive cell, in our DFT code (216 atoms): 29 s on one H100.", "r²SCAN in our DFT code: both charges' relaxations, the points of both curves, and the searches for lower electronic states (216 atoms): 2,955 s on 32 vCPUs (Intel Xeon 6975P-C).", "r²SCAN relaxation of the perfect supercell, and band edges in the primitive cell, in our DFT code (216 atoms): 31 s on 32 vCPUs (AMD EPYC)."]}